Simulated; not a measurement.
{"fragment": "CHCHC", "formula": "C3H2", "face": "CoSi(100)", "about": "Part of a network of reactions for the thermal atomic layer deposition of CoSi on itself. The slab was cut from the crystal at rev-vdW-DF2's lattice (a = 4.419 Å), and is 7.5 Å thick, with its lowest 50% of atoms held and Co and Si outermost. In rev-vdW-DF2 it had the lowest surface energy, by only 1 to 3%, of 29 endings of 6 low-index faces that aren't polar, each in its smallest cell, at chemical potentials midway between those of the film's equilibria with its two neighbouring solids. In rev-vdW-DF2's tests of this slab with Cl, CO and an adatom, a finer k-mesh than the energies' moved an energy of adsorption by up to 0.008 eV (0.5%), a wider cell (where the site was the same) by 0.005 eV (0.3%), and more held layers by 0.01 eV (0.7%), where the percentages are of those energies' mean size. The clean slab has no moment in rev-vdW-DF2, but r²SCAN+rVV10 has a magnetic state that is 20 meV an atom lower, which isn't used.", "method": "Plane-wave PAW DFT. rev-vdW-DF2 made the structures and vibrations, from starts that learned potentials proposed, and r²SCAN+rVV10, optB88-vdW and RPBE are single points on those structures. optB88-vdW is close kin to rev-vdW-DF2, so their agreement shows little, and RPBE has no dispersion, so it binds large fragments too weakly. A star marks what is adsorbed. Each fragment is alone in its cell on a clean face, where a film that grows is crowded and rough. Energies are electronic, with no zero-point energy unless they say so. The slab is Co48Si48, with its lowest 48 atoms held, in a cell of 1.17 nm² by 22.5 Å, with a dipole correction. Its k-mesh is 2×2 shifted for structures and 3×3 for energies, which are extrapolated from a Gaussian smearing of 0.2 eV. Each energy had a search for lower electronic states. rev-vdW-DF2's also tested for a magnet, and the other methods have spin only where it found one. Free molecules and solids were relaxed in rev-vdW-DF2 too, in cells and meshes of their own, and each method has one cutoff for them and the slab. Atoms count as bonded within 1.22 times the sum of their covalent radii plus 0.1 Å, and hollows of different stacking aren't told apart. Wavenumbers are with the slab held still, so by the reduced mass the stretch of a bond to one of its atoms is too low, by up to about half where that atom is much the lighter.", "search": "The learned potential PET-MAD relaxed 112 starts, which were made by docking it at random sites. It then tried 64 changes to the lowest. Another learned potential relaxed 144 more starts. DFT relaxed 5 of the proposed structures.", "known_errors": ["Against 9 binding energies of H, O and small molecules on Ru, Rh and Ir, derived from measurements, the mean absolute error was 0.33 eV (29% of the mean size) in rev-vdW-DF2, 0.49 (43%) in r²SCAN+rVV10, 0.33 (29%) in optB88-vdW and 0.29 (25%) in RPBE. In rev-vdW-DF2, all of them were too strong. RPBE's error is mostly that of NH₃ and two alkanes, which it binds too weakly or not at all. In rev-vdW-DF2, 7 differences between them of over 0.2 eV (0.61 on average) were 25% off, and 100% had the right sign. So rev-vdW-DF2 missed our pass mark (0.2 eV and 25%, with differences under 50% off and 85% right in sign). Trends between faces are barely tested. No measured case had a halogen, a precursor or a large ligand, or was on Mo or a compound.", "A random 75 early fragments were searched again, about three times as hard and from another seed. In rev-vdW-DF2 that found a state over 0.1 eV lower (3% of a mean formation energy) in 6 of them, by at most 0.8 eV. The larger ones among them had had about 50 to 65 starts on PET-MAD, where later ones have 112."], "first_starts_that_became_something_else_on_PET-MAD": {"cyclo[CCHCH]*": 5, "CHCCH*": 1}, "formation_energy_eV": {"reaction": "3 CH4(g) → CHCHC* + 5 H2(g)", "rev-vdW-DF2": 3.7, "r²SCAN+rVV10": 4.02, "optB88-vdW": 3.77, "RPBE": 4.7, "range": "1.00 eV, 25% of their mean size (0.32 eV without RPBE)", "signs": "agree"}, "in_rev-vdW-DF2": {"bonded": "C to 2 Co and 2 Si; C to 1 Co; C to 1 Co and 1 Si", "bonds_to_the_slab_Å": {"C1–Co(s)": [1.94, 2.16], "C1–Si(s)": [2.01, 2.04], "C2–Co(s)": [2.1], "C4–Si(s)": [1.88], "C4–Co(s)": [2.11]}, "own_bonds_Å": {"C1–C2": 1.45, "C2–H3": 1.1, "C2–C4": 1.41, "C4–H5": 1.09}, "bader_charge_e": -1.93, "bader_charges_e": {"C1": -1.18, "C2": -0.07, "H3": 0.06, "C4": -0.78, "H5": 0.05}, "work_function_eV": {"clean": 4.79, "with_it": 4.54}, "d_band_centre_of_the_bonded_atoms_when_clean_eV": -1.2, "largest_move_of_a_slab_atom_Å": 0.18, "wavenumbers_cm-1": "232 268 311 428 456 505 694 788 886 1014 1121 1236 1311 3025 3051", "poses_and_their_eV_above_it_on_the_structures_mesh": [["C to 2 Co and 2 Si; C to 1 Co; C to 1 Co and 1 Si", 0.0], ["C to 2 Co and 2 Si; C to 1 Co; C to 1 Co and 1 Si", 0.06], ["C to 1 Co and 2 Si; C to 1 Co; C to 1 Co and 1 Si", 0.16], ["C to 2 Co and 2 Si; C to 1 Co", 0.3], ["C to 2 Co and 1 Si; C to 1 Si", 0.35]], "structure_Å": "C1 0.00 0.00 0.64; C2 -0.84 -0.42 1.75; H3 -0.95 0.21 2.64; C4 -1.56 -1.62 1.58; H5 -2.29 -1.93 2.34; Co(s) 0.42 -1.06 -0.93; Si(s) -0.61 1.39 -0.69; Si(s) 1.86 0.61 0.09; Co(s) -2.06 -0.26 0.05; Si(s) -1.09 -2.61 0.06"}, "run_times": ["a search for a fragment's poses with the learned potential PET-MAD (101 atoms): 770 s on 16 vCPUs (AMD EPYC).", "relaxations with a learned potential, and not DFT (101 atoms): 18 s on one shared H100.", "rev-vdW-DF2 relaxation of a slab, 6 runs (96 to 101 atoms): 26 to 153 s each on 16 vCPUs (AMD EPYC).", "rev-vdW-DF2 single point on a slab, with a search for lower electronic states, 3 runs (96 to 101 atoms): 20 to 596 s each on 16 vCPUs (AMD EPYC).", "r²SCAN+rVV10 single point on a slab, with a search for lower electronic states, 2 runs (96 to 101 atoms): 140 to 220 s each on 16 vCPUs (AMD EPYC).", "optB88-vdW single point on a slab, with a search for lower electronic states, 2 runs (96 to 101 atoms): 38 to 88 s each on 16 vCPUs (AMD EPYC).", "RPBE single point on a slab, with a search for lower electronic states, 2 runs (96 to 101 atoms): 33 to 73 s each on 16 vCPUs (AMD EPYC).", "rev-vdW-DF2 force constants of an adsorbate by finite differences in the DFT code (101 atoms): 646 s on 16 vCPUs (AMD EPYC)."]}